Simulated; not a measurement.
{"formula": "CsYCoS3", "space_group": "Cmcm", "property": "effective masses", "method": {"name": "r²SCAN+rVV10 without spin–orbit coupling or phonons, as the bare bands' conductivity masses, averaged over each edge's carriers at 300 K", "program": "The DFT code and BoltzTraP2 26.3.1"}, "notes": ["A carrier's mass is the harmonic mean over directions.", "The distance to the next band is the least at one k-point, among the states within 0.1 eV of the edge.", "The moments are held in their order, which a real crystal may have lost at 300 K. Another order, even of nearly the same energy, can halve or double a heavy mass.", "Values are capped at 50 mₑ. A heavier mass is only rough, and the interpolation's noise can make it far too light.", "The remaining notes are on the crystal's structure and ground state.", "Without a U, the gap in r²SCAN+rVV10 of a compound with moments on an open d shell can be several times too narrow.", "r²SCAN+rVV10 can choose the wrong magnetic order, or give one to a crystal that really has none."], "caution": "Some of these results are doubtful; see the notes after them.", "structure": {"cell": {"a": 3.955, "b": 15.238, "c": 10.478}, "sites": [["Cs", "4c", 0, 0.2617, 0.25], ["Y", "4a", 0, 0, 0], ["Co", "4c", 0, 0.5358, 0.25], ["S", "4c", 0, 0.951, 0.25], ["S", "8f", 0, 0.385, 0.5655]], "relaxed_in": "r²SCAN+rVV10", "starting_structure": "a calculated one from the Alexandria database"}, "values": {"electron_mass_mₑ": 3.3, "electron_masses_by_direction_mₑ": {"along c": 1.7, "along a": 3.3, "along b": "over 50"}, "electron_density_of_states_mass_mₑ": 4.5, "effective_density_of_conduction_states_at_300_K_per_cm3": 2.4e+20, "distance_to_the_next_conduction_band_of_its_spin_eV": 0.17, "hole_mass_mₑ": 1.5, "hole_masses_by_direction_mₑ": {"along c": 0.76, "along a": 1.6, "along b": "over 50"}, "hole_density_of_states_mass_mₑ": 2.9, "effective_density_of_valence_states_at_300_K_per_cm3": 1.2e+20, "distance_to_the_next_valence_band_of_its_spin_eV": 0.1}, "ground_state": {"method": "r²SCAN+rVV10", "program": "dft", "energy_above_hull_meV_per_atom": 0, "magnetic_order": "antiferromagnetic"}, "notes_on_the_results": {"notes": ["Electrons: 1.73 mₑ along c, 3.27 along a and 51 along b, with a harmonic mean of 3.31. Their density-of-states mass, with all bands and valleys, is 4.49 mₑ. At the edge's own wavevector, the next band of its spin lies 0.39 eV higher. Among the states within 0.1 eV of the edge, that vertical distance falls to about 0.17 eV.", "Holes: 0.76 mₑ along c, 1.59 along a and 160 along b, with a harmonic mean of 1.53. Their density-of-states mass, with all bands and valleys, is 2.86 mₑ. At the edge's own wavevector, the next band of its spin lies 0.35 eV lower. Among the states within 0.1 eV of the edge, that vertical distance falls to about 0.10 eV.", "HSE06 puts a band edge in another valley, so the masses may differ from these.", "The gap of these bands, 1.03 eV, is well under HSE06's, 2.50, but HSE06 can overstate the gaps of such compounds, so either may be the nearer.", "The magnetic cell is twice as large as the crystal's primitive cell. That folds the bands, so the next band can be the same one, brought from another wavevector."], "on_the_method": {"known_error": "We have no test on magnets or on bands as narrow as its electrons', whose masses depend strongly on the functional, and whose real carriers often hop as small polarons."}}, "run_times": {"this_property": ["r²SCAN+rVV10 single point with band energies, 6 runs (24 atoms, 60 k-points, spin-polarised): from 32 s (bands at 33 k-points) to 6.6 min (bands at 320 k-points) on 16 vCPUs, summing to 22 min.", "BoltzTraP2, band interpolation and Boltzmann transport (24 atoms, 18 bands, 728 irreducible k-points): 16 s on 4 vCPUs (AMD EPYC).", "Together these used 6.0 vCPU-hours."]}}